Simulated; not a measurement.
{"formula": "Li8SbS6", "space_group": "R-3", "property": "Bader charges", "method": {"name": "r²SCAN, with Bader's analysis of the density", "program": "our DFT code", "known_error": "In our tests on over 100 crystals, our DFT code's and VASP's mean charges of an element differed by 0.01 e in the median, and by about 0.3 e at most, in perchlorates, where our DFT code's match a calculation with all the electrons."}, "notes": ["A Bader charge is not an oxidation state: in a salt it's usually smaller, and in an alloy it also counts how the atoms share the space.", "Our own script averages the atoms' charges, and gives any maximum of the density on a bond between two like atoms of a non-metal or metalloid to those atoms.", "The values leave out spin–orbit coupling.", "The remaining notes are on the crystal's structure and ground state.", "r²SCAN can choose the wrong magnetic order, or give one to a crystal that really has none."], "caution": "The crystal's structure or ground state is in some doubt; see the notes after the results.", "structure": {"cell": {"a": 6.824, "c": 18.86}, "sites": [["Li", "6c", 0, 0, 0.3412], ["Li", "18f", 0.007, 0.318, 0.2121], ["Sb", "3a", 0, 0, 0], ["S", "18f", 0.0098, 0.3549, 0.7471]], "relaxed_in": "r²SCAN", "starting_structure": "a calculated one from the Materials Project"}, "values": {"mean_charges_e": {"Li": 0.89, "Sb": 1.51, "S": -1.43}, "mean_basin_volumes_Å3": {"Li": 3.6, "Sb": 17.3, "S": 34.5}}, "ground_state": {"method": "r²SCAN", "program": "our DFT code", "energy_above_hull_meV_per_atom": 67, "magnetic_order": "antiferromagnetic", "kind_of_order_is_decided_in_this_method": false}, "notes_on_the_results": {"notes": ["The remaining notes are on the crystal's structure and ground state.", "Learned potentials relaxed some other structures of this formula and put them higher, and DFT didn't calculate them, so one may still be lower.", "The magnetic order is undecided, since the lowest states are too close to rank with confidence.", "In r²SCAN, a gap as narrow as this crystal's is often half the real one, or less."]}, "run_times": {"this_property": ["Our DFT code, r²SCAN single point with Bader charges (30 atoms, 256 k-points, spin-polarised): 2.5 min on 16 vCPUs (Intel Xeon)."]}}